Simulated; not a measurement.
{"formula": "Ca2Pd5InGe2", "space_group": "P4/mbm", "property": "plasma frequency and Fermi velocity", "method": {"name": "r²SCAN", "program": "The DFT code and BoltzTraP2 26.3.1", "known_error": "In our tests on 28 metals, its plasma frequencies missed the measured ones by 13% in the median and were mostly too high, most of all in the magnets Fe and FeSn, at 1.7 and 2.6 times the measured."}, "notes": ["BoltzTraP2 interpolated the bands from 2600 irreducible k-points. The sums over the Fermi surface are at 300 K, without spin–orbit coupling. The plasma frequency is Drude's, unscreened. All electrons are taken to have one mean free path λ, which isn't calculated. Correlations that make electrons heavier are left out."], "values": {"plasma_frequency_eV": 3.8, "rms_fermi_velocity_1e5_m_per_s": 5.27, "resistivity_times_mean_free_path_1e-16_ohm_m2": 20.2, "lowest_plasma_frequency_eV": 2.98, "highest_plasma_frequency_eV": 5.06, "resistivity_times_mean_free_path_along_best_axis_1e-16_ohm_m2": 13.4, "resistivity_times_mean_free_path_along_worst_axis_1e-16_ohm_m2": 27.1}, "structure": {"cell": {"a": 10.155, "c": 3.562}, "sites": [["Ca", "4g", 0.1744, 0.6744, 0], ["Pd", "2c", 0, 0.5, 0.5], ["Pd", "8j", 0.061, 0.2085, 0.5], ["In", "2a", 0, 0, 0], ["Ge", "4g", 0.3749, 0.8749, 0]], "relaxed_in": "r²SCAN", "starting_structure": "a calculated one from the Alexandria database"}, "ground_state": {"method": "r²SCAN", "program": "dft", "energy_above_hull_meV_per_atom": 71, "magnetic_order": "none"}, "notes_on_the_results": {"notes": ["The plasma frequency is 2.98 eV in the ab plane and 5.06 along c, with a root mean square of 3.80. On their own k-mesh, these sums have 0.37 states per eV and atom at the Fermi level.", "The resistivity times λ is 27.1 × 10⁻¹⁶ Ω m² in the ab plane and 13.4 along c, with a harmonic mean of 20.2."]}, "run_times": {"this_property": ["r²SCAN single point with band energies, 15 runs (20 atoms, 112 k-points): from 25 s (bands at 36 k-points) to 2.0 min (bands at 650 k-points) on 16 vCPUs (Intel Xeon), summing to 19 min.", "BoltzTraP2, band interpolation and Boltzmann transport, 6 runs (20 atoms): from 3 s (10 bands, 72 irreducible k-points) to 56 s (10 bands, 2,600 irreducible k-points) on 4 vCPUs, summing to 86 s.", "Together these used 5.0 vCPU-hours."]}}